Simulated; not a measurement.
{"formula": "CoSnF4", "space_group": "C2", "property": "Mössbauer parameters", "of": {"nucleus": "119Sn"}, "method": {"name": "r²SCAN", "program": "dft", "known_error": "In our tests its isomer shifts missed 27 measured ones by 0.12 mm/s on average, and its splittings were typically a quarter off, and too large for tin(II)."}, "notes": ["The parameters are for atoms at rest. Velocities are for the γ ray of 23.87 keV. They are calculated without the U, on the structure and in the magnetic order that r²SCAN+U gave. The splitting has the sign of eQVzz, for the excited level's tabulated quadrupole moment Q of −132 mb (Stone, IAEA, INDC(NDS)-0833, 2021).", "The hyperfine field rests on the calculated magnetic order, leaves out its orbital and dipolar parts, and isn't given as a value. At Sb in Pd₂MnSb it was 15% too large (Phys. Rev. C 13, OSTI 7362589).", "The isomer shift is against CaSnO₃ or SnO₂, from the density at the nucleus by a straight line that is fitted to the measured shifts of 27 sites. How well it ranks similar crystals hasn't been tested.", "Spin–orbit coupling is left out, which can move the gradients at and beside Sn. In our tests it moved some heavy elements' by next to nothing, and Bi's in Bi₂Se₃ by over half.", "The gradients are those of the magnetic state, whose order, uneven filling of the orbitals or slight distortion can give a site a gradient or an asymmetry that the structure's symmetry forbids.", "The remaining notes are on the crystal's structure and ground state.", "In our tests on five chlorides and bromides, the gap in r²SCAN with a U was up to 1.5 eV too narrow. We have tested no fluoride, whose gap may be several eV too narrow.", "r²SCAN+U can choose the wrong magnetic order, or give one to a crystal that really has none."], "caution": "The crystal's structure or ground state is in some doubt; see the notes after the results.", "values": {"sites": {"Sn": {"isomer_shift_mm_per_s": 3.58, "quadrupole_splitting_mm_per_s": 1.9, "Vzz_1e21_V_per_m2": -22.1, "asymmetry": 0.49, "Vzz_axis": "at 45° to its shortest bond (to F)", "contact_hyperfine_field_T": null}}}, "structure": {"cell": {"a": 13.467, "b": 5.591, "c": 4.905, "beta": 108.38}, "sites": [["Co", "2a", 0, 0, 0], ["Co", "2b", 0, 0.4687, 0.5], ["Sn", "4c", 0.2103, 0.6268, 0.2298], ["F", "4c", 0.0582, 0.7259, 0.2908], ["F", "4c", 0.0651, 0.2404, 0.2975], ["F", "4c", 0.1402, 0.4608, 0.8345], ["F", "4c", 0.1533, 0.9355, 0.9776]], "relaxed_in": "r²SCAN+U (U = 2.3 eV on Co)", "starting_structure": "a calculated one from the Alexandria database"}, "ground_state": {"method": "r²SCAN+U", "program": "dft", "energy_above_hull_meV_per_atom": 48, "magnetic_order": "ferrimagnetic"}, "notes_on_the_results": {"notes": ["At Sn the calculation gives a contact hyperfine field of size 1.9 T.", "By Löwdin's projections, Sn's valence shell holds 1.77 s and 1.11 p electrons, of which the p orbital along the axis of Vzz holds 0.49 electrons, and the two across it 0.31 each on average. These counts move charge from anions to cations, so they compare only between sites with like neighbours, and to about 0.03 electron. In our tests an imbalance of under 0.2 electron followed the gradient poorly. In a few test crystals an s electron was worth about +3.6 mm/s of shift, and a p electron −0.4.", "The remaining notes are on the crystal's structure and ground state.", "Its opposed Co moments are equal, as in an antiferromagnet, and it counts as ferrimagnetic only because no symmetry relates their sites.", "The electrons with a U may settle in several states, and this is the lowest that a search found in this cell."]}, "run_times": {"this_property": ["r²SCAN single point (12 atoms, 48 k-points, spin-polarised): 34 s on 4 vCPUs (AMD EPYC).", "r²SCAN single point, 2 runs (12 atoms, 243 k-points, spin-polarised): 29 to 35 s each on 16 vCPUs (AMD EPYC).", "r²SCAN single point with electric field gradients (12 atoms, 243 k-points, spin-polarised): 29 s on 16 vCPUs (AMD EPYC).", "Together these used 27 vCPU-minutes."]}}